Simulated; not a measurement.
{"formula": "Rb3KTl4Cl8", "space_group": "R-3m", "property": "electric field gradients and quadrupole couplings", "method": {"name": "r²SCAN+rVV10", "program": "dft", "known_error": "In our tests on 74 crystals, 83 quadrupole couplings of various elements lay typically 10% from the measured ones, and within 25% four times in five, though small ones can be far off."}, "notes": ["The gradients are for atoms at rest. Vzz is the tensor's principal value of largest size. A coupling is the size of eQVzz/h, for the isotope's tabulated quadrupole moment Q (Stone, IAEA, INDC(NDS)-0833, 2021). A site's number counts its element's sites in the structure's order.", "Spin–orbit coupling is left out, which can move the gradients at and beside Tl. In our tests it moved some heavy elements' by next to nothing, and Bi's in Bi₂Se₃ by over half.", "We haven't compared a gradient at Tl1 and Tl2 with measurement, so the known error doesn't cover it.", "The remaining notes are on the crystal's structure and ground state.", "Without spin–orbit coupling, the gap in r²SCAN+rVV10 of a halide of Tl or Pb is typically about 10% too narrow.", "With spin–orbit coupling a gap in r²SCAN+rVV10 is usually too narrow, so it needn't be nearer the real one than the gap without."], "values": {"sites": {"Rb": {"Vzz_1e21_V_per_m2": 0.58, "asymmetry": 0.16, "isotope": "87Rb", "quadrupole_coupling_size_MHz": 1.88, "highest_NQR_line_MHz": 0.943}, "K": {"Vzz_1e21_V_per_m2": -0.22, "asymmetry": 0.0, "isotope": "39K", "quadrupole_coupling_size_MHz": 0.321, "highest_NQR_line_MHz": 0.16}, "Tl1": {"Vzz_1e21_V_per_m2": 0.46, "asymmetry": 0.0}, "Tl2": {"Vzz_1e21_V_per_m2": -0.68, "asymmetry": 0.55}, "Cl1": {"Vzz_1e21_V_per_m2": 0.11, "asymmetry": 0.0, "Vzz_axis": "along c", "isotope": "35Cl", "quadrupole_coupling_size_MHz": 0.217, "highest_NQR_line_MHz": 0.108}, "Cl2": {"Vzz_1e21_V_per_m2": 0.64, "asymmetry": 0.15, "Vzz_axis": "along its bonds to K and Tl", "isotope": "35Cl", "quadrupole_coupling_size_MHz": 1.27, "highest_NQR_line_MHz": 0.636}}}, "structure": {"cell": {"a": 9.075, "c": 22.265}, "sites": [["Rb", "9d", 0.5, 0, 0.5], ["K", "3b", 0, 0, 0.5], ["Tl", "3a", 0, 0, 0], ["Tl", "9e", 0.5, 0, 0], ["Cl", "6c", 0, 0, 0.2513], ["Cl", "18h", 0.1637, 0.8363, 0.5831]], "relaxed_in": "r²SCAN+rVV10", "starting_structure": "a calculated one from the Alexandria database"}, "ground_state": {"method": "r²SCAN+rVV10", "program": "dft", "energy_above_hull_meV_per_atom": 26, "magnetic_order": "none"}, "notes_on_the_results": {"notes": ["By Löwdin's projections, Cl1's p orbital along the axis of Vzz holds 1.88 electrons, and the two across it 1.87 each on average; Cl2's p orbital along the axis of Vzz holds 1.87 electrons, and the two across it 1.88 each on average. These counts move charge from anions to cations, so they compare only between sites with like neighbours, and to about 0.03 electron. In our tests an imbalance of under 0.2 electron followed the gradient poorly."]}, "run_times": {"this_property": ["r²SCAN+rVV10 single point with electric field gradients (16 atoms, 4×4×4 k-mesh): 59 s on 4 vCPUs (Intel Xeon).", "r²SCAN+rVV10 single point (16 atoms, 4×4×4 k-mesh): 46 s on 4 vCPUs (Intel Xeon).", "Together these used 7.0 vCPU-minutes."]}}